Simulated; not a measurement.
{"formula": "Na2SrMg(PO4)2", "space_group": "P2_1/c", "property": "refractive index and optical absorption", "method": {"name": "r²SCAN by independent particles, moved to HSE06's gap, without excitons, local fields, phonons or spin–orbit coupling", "program": "dft", "known_error": "In our tests on 54 crystals with direct gaps over 1.2 eV, it missed the refractive index measured below the gap by 3% on average, while Abbe numbers were about a quarter too high, and absorption near the edge was often only half the measured."}, "notes": ["The onsets share the error of HSE06's gap. In our tests on 19 crystals other than halides to which it gave over 6 eV, HSE06 missed the measured gap, mostly an edge of absorption, by 0.65 eV on average, and was usually too narrow.", "The remaining notes are on the crystal's structure and ground state.", "The gap in r²SCAN is typically 20 to 30% too narrow, by our tests."], "structure": {"cell": {"a": 13.449, "b": 5.253, "c": 9.163, "beta": 90}, "sites": [["Na", "4e", 0.0884, 0.0115, 0.6546], ["Na", "4e", 0.4117, 0.514, 0.8231], ["Sr", "4e", 0.2503, 0.0413, 0.9684], ["Mg", "2a", 0, 0, 0], ["Mg", "2b", 0.5, 0, 0], ["P", "4e", 0.133, 0.522, 0.8223], ["P", "4e", 0.3673, 0.5101, 0.1557], ["O", "4e", 0.0805, 0.2008, 0.4023], ["O", "4e", 0.0879, 0.7268, 0.3791], ["O", "4e", 0.111, 0.503, 0.6572], ["O", "4e", 0.244, 0.5163, 0.8541], ["O", "4e", 0.2569, 0.0379, 0.6795], ["O", "4e", 0.3877, 0.7276, 0.5855], ["O", "4e", 0.4119, 0.1985, 0.5565], ["O", "4e", 0.4216, 0.5026, 0.305]], "relaxed_in": "r²SCAN", "starting_structure": "a calculated one from the Materials Project"}, "values": {"refractive_index_at_long_wavelengths": 1.61, "electronic_permittivity": 2.6, "refractive_index_at_589_nm": 1.62, "birefringence_at_long_wavelengths": 0.009, "birefringence_at_589_nm": 0.009, "abbe_number": 81, "onset_of_direct_absorption_at_1_per_μm_eV": 7.79, "onset_above_band_gap_eV": 0.68, "onset_of_direct_absorption_at_10_per_μm_eV": 8.85, "direct_absorption_at_589_nm_per_μm": 0, "efficiency_of_an_ideal_solar_cell_0.5_μm_thick_by_direct_absorption_percent": 0.0}, "ground_state": {"method": "r²SCAN", "program": "dft", "energy_above_hull_meV_per_atom": 0, "magnetic_order": "none"}, "notes_on_the_results": {"notes": ["Every transition is moved up by 1.05 eV, which makes the least direct gap 7.11 eV, as in HSE06. That is also its band gap.", "The transition across r²SCAN's least direct gap, at Γ, is forbidden or nearly so: its Kane energy 2|p|²/m is under 0.01 eV. The first transition at that point whose mean Kane energy is 1 eV or more lies 1.32 eV higher.", "Direct absorption that is under 1 per μm, but can still matter in a thick piece, begins at the least direct gap of 7.11 eV.", "Some polarisation reaches 1 per μm at 7.56 eV, and at 8.55 eV all of them do, a spread of 0.99 eV. The first polarisation lies along c and the last nearly perpendicular to the bc plane, 84° apart.", "Up to 14 eV, the mean ε₂, smoothed by 0.1 eV, has peaks of 2.6 at 10.0 eV and 3.4 at 11.1 eV."]}, "run_times": {"this_property": ["HSE06 single point with band energies (56 atoms, 8 k-points, bands at 4 k-points): 28 s on 32 vCPUs (AMD EPYC).", "r²SCAN single point with independent-particle optics (56 atoms, 30 k-points, 369 bands, k·p interpolation between the k-points): 79 s on 16 vCPUs (AMD EPYC).", "r²SCAN single point with independent-particle optics (56 atoms, 30 k-points, 1 k-point for the optics, 125 empty bands): 39 s on 16 vCPUs (AMD EPYC).", "Together these used 46 vCPU-minutes."]}}